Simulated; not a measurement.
{"formula": "ZrFeB4", "space_group": "Pbam", "property": "relaxed structure and formation energy", "method": {"name": "r²SCAN", "program": "dft", "known_error": "On magnetic metals in our tests, it missed measured formation enthalpies by 0.08 eV per atom and volumes by 2% on average. Its competing phases and elements may have used any of our builds. Put on one zero, their energies agreed within 0.13 meV per atom in nine of ten, but about one magnetic run in fifty ended in another state."}, "notes": ["A learned potential took the relaxation's first steps, and DFT finished it. No distortion of lower symmetry was looked for, except any that an order of spins or orbitals brings, so the crystal may be unstable against one.", "The hull is built from a list of measured and predicted phases of these elements, in the same method. Most of those were relaxed by a learned potential and then loosely by DFT, which in a few left the potential's cell as it was.", "In our tests the cohesive energies of 22 transition metals missed by 0.4 eV per atom on average, and a compound carries its elements' errors in proportion.", "The states at the Fermi level are averaged over about 0.1 eV.", "A label such as B1 counts that element's sites, in the structure's order.", "The formation energy is relative to ω-Zr (lower in r²SCAN than its usual form), ferromagnetic bcc Fe and α-rhombohedral B.", "Our list of phases has no other structure of this formula, so none was compared.", "r²SCAN puts the magnetic metals Cr, Fe and Co too low in energy beside many of their compounds, so one that has been made can seem unstable, most of all where that element is among its competing phases. In our tests, the formation energies of CoSb, Co₂P, Zr₂Co, HfCo₂, FeGe, FeSi and Cr₃Si lay about 0.1 to 0.2 eV per atom above measured ones, but those of Pt's alloys with Cr or Fe (CrPt₃, FePt, FePt₃ and Fe₃Pt) lay about as far below.", "r²SCAN can give a metal moments that are too large, or that the real one lacks, and can choose the wrong order."], "structure": {"cell": {"a": 5.765, "b": 11.176, "c": 3.283}, "sites": [["Zr", "4g", 0.1269, 0.1512, 0], ["Fe", "4g", 0.1305, 0.4111, 0], ["B", "4h", 0.0255, 0.6932, 0.5], ["B", "4h", 0.1152, 0.5474, 0.5], ["B", "4h", 0.1342, 0.9679, 0.5], ["B", "4h", 0.2131, 0.8138, 0.5]], "relaxed_in": "r²SCAN", "before_relaxation": {"source": "a calculated one from the Open Quantum Materials Database", "space_group": "Pbam", "cell": {"a": 5.772, "b": 11.192, "c": 3.263}, "sites": [["Zr", "4g", 0.1278, 0.1497, 0], ["Fe", "4g", 0.1329, 0.4099, 0], ["B", "4h", 0.026, 0.693, 0.5], ["B", "4h", 0.1136, 0.5467, 0.5], ["B", "4h", 0.1347, 0.9677, 0.5], ["B", "4h", 0.2136, 0.8136, 0.5]]}}, "values": {"formation_energy_eV_per_atom": -0.638, "energy_above_hull_meV_per_atom": 0, "cohesive_energy_eV_per_atom": 6.49, "band_gap_eV": 0.0, "states_at_fermi_level_per_eV_per_atom": 0.24, "unenhanced_sommerfeld_coefficient_mJ_per_K2_per_mol_of_atoms": 0.57, "density_g_per_cm3": 5.98, "volume_Å3_per_atom": 8.81, "magnetic_order": "antiferromagnetic", "kind_of_order_is_decided_in_this_method": true, "net_moment_μB_per_formula_unit": 0.0, "dimensions_of_bonding": 3, "is_polar": false, "nearest_neighbours_Å": {"B–B": 1.7, "Fe–B": 2.17, "Zr–B": 2.5}, "neighbours": {"Zr": "14 B at 2.50 to 2.63 Å, 4 Fe at 2.90 to 3.03 Å and 5 Zr (2 at 3.28, 2 at 3.63 and 1 at 3.68 Å)", "Fe": "10 B at 2.17 to 2.24 Å, 1 Fe at 2.49 Å and 4 Zr at 2.90 to 3.03 Å", "B1": "3 B (1 at 1.71, 1 at 1.73 and 1 at 1.80 Å), 2 Fe at 2.20 Å and 4 Zr (2 at 2.55 and 2 at 2.63 Å)", "B2": "3 B (2 at 1.70 and 1 at 1.71 Å), 4 Fe (2 at 2.22 and 2 at 2.24 Å) and 2 Zr at 2.50 Å", "B3": "3 B (1 at 1.70, 1 at 1.71 and 1 at 1.78 Å), 2 Fe at 2.22 Å and 4 Zr (2 at 2.60 and 2 at 2.63 Å)", "B4": "3 B (1 at 1.73, 1 at 1.78 and 1 at 1.80 Å), 2 Fe at 2.17 Å and 4 Zr (2 at 2.59 and 2 at 2.62 Å)"}, "lowest_mixture_of_other_formulas": [{"formula": "ZrB2", "space_group": "P6/mmm", "share_of_atoms": 0.5, "formation_energy_eV_per_atom": -1.063, "structure_is_from": "the Materials Project"}, {"formula": "FeB", "space_group": "Cmcm", "share_of_atoms": 0.333, "formation_energy_eV_per_atom": -0.265, "structure_is_from": "the Materials Project"}, {"formula": "B", "share_of_atoms": 0.167}], "energy_above_that_mixture_meV_per_atom": -18}, "notes_on_the_results": {"notes": ["The relaxed crystal is itself among the listed phases, one from OQMD."]}, "run_times": {"relaxation_and_ground_state": ["The learned potential PET-OMat, first guess at the structure, which DFT may not use (24 atoms): 10 s on 4 vCPUs (AMD EPYC).", "r²SCAN single point, 2 runs (24 atoms, 40 k-points, spin-polarised): 43 to 50 s each on 4 vCPUs (Intel Xeon).", "r²SCAN single point, 20 runs: from 5 s (24 atoms, 216 k-points, light settings) to 77 s (48 atoms, 112 k-points, spin-polarised, light settings) on 16 vCPUs, summing to 8.9 min.", "r²SCAN relaxation, 6 runs (spin-polarised): from 21 s (24 atoms, 180 k-points, 6 steps) to 51 s (48 atoms, 100 k-points, 6 steps) on 16 vCPUs, summing to 3.0 min.", "r²SCAN single point, 6 runs (spin-polarised, light settings): from 86 s (24 atoms, 216 k-points) to 9.0 min (48 atoms, 120 k-points) on 16 vCPUs, summing to 21 min.", "r²SCAN single point with band energies (48 atoms, 216 k-points, bands at 110 k-points, spin-polarised): 64 s on 16 vCPUs (AMD EPYC).", "Together these used 9.3 vCPU-hours."]}}